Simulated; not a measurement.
{"formula": "Cu7Ag2Au2", "space_group": "P-1", "property": "Bader charges", "method": {"name": "r²SCAN, with Bader's analysis of the density", "program": "our DFT code", "known_error": "In our tests on over 100 crystals, our DFT code's and VASP's mean charges of an element differed by 0.01 e in the median, and by about 0.3 e at most, in perchlorates, where our DFT code's match a calculation with all the electrons."}, "notes": ["A Bader charge is not an oxidation state: in a salt it's usually smaller, and in an alloy it also counts how the atoms share the space.", "Our own script averages the atoms' charges, and gives any maximum of the density on a bond between two like atoms of a non-metal or metalloid to those atoms.", "Electrons between the atoms, as in an electride, count as an atom's unless the density has a maximum there.", "The values leave out spin–orbit coupling."], "structure": {"cell": {"a": 4.5, "b": 4.547, "c": 7.792, "alpha": 90.45, "beta": 94.51, "gamma": 102.98}, "sites": [["Cu", "1a", 0, 0, 0], ["Cu", "2i", 0.1172, 0.7761, 0.5207], ["Cu", "2i", 0.4172, 0.3064, 0.6099], ["Cu", "2i", 0.478, 0.7441, 0.0592], ["Ag", "2i", 0.0443, 0.4818, 0.8126], ["Au", "2i", 0.3606, 0.1441, 0.2748]], "relaxed_in": "r²SCAN", "starting_structure": "a calculated one from the Alexandria database"}, "values": {"mean_charges_e": {"Cu": 0.14, "Ag": 0.0, "Au": -0.5}, "mean_basin_volumes_Å3": {"Cu": 12.0, "Ag": 16.3, "Au": 19.3}}, "ground_state": {"method": "r²SCAN", "program": "our DFT code", "energy_above_hull_meV_per_atom": 116, "magnetic_order": "none"}, "run_times": {"this_property": ["Our DFT code, r²SCAN single point with Bader charges (11 atoms, 616 k-points): 56 s on 16 vCPUs (Intel Xeon)."]}}